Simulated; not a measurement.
{"series": "Loss of nPr from Ti(nPr)Z3 as a radical, in the gas", "what_changes": "the ligand Z, which stays", "about": "These values are gathered from the members' own records, and the series may have further members that aren't given here. A pair of members is compared in the methods that have both. The methods disagree on it if two put it in opposite orders, each by more than any stated margin, and it's otherwise too close to tell if one is within that margin. Signs are counted likewise. A percentage is null where the mean size is within the margin. Agreement between methods doesn't show that they're right.", "quantities": [{"quantity": "the reaction's enthalpy at 298 K, in kJ/mol", "methods_and_checks": ["Single points, in Gaussian bases, on PBE0-D3(BJ) structures, with shared vibrational and spin–orbit terms. CCSD(T) is in a triple-zeta basis, with MP2's correction to quadruple zeta. A member may never have been made. The check that follows covers only the members that are marked as within it. On 30 measured transition metals' bond enthalpies (nearly all to F, Cl or methyl, and none of them to Zr or Hf), ωB97M-V is off by a mean of 18 kJ/mol (4.8%), and passes the marks that were set beforehand."], "members": [{"member": "Ti(nPr)4 (Z = nPr, propyl)", "note": "It's within the check.", "ωB97M-V": 244.5, "PBE0-D3(BJ)": 243.1, "r²SCAN-D4": 249.1, "ωB97M(2)": 255.5, "CCSD(T)": 261.9}, {"member": "Ti(nPr)Cl3 (Z = Cl)", "note": "It's within the check. ωB97M-V's reaction energy is 27 kJ/mol below CCSD(T)'s 233 (both electronic), so the main value is unsure.", "ωB97M-V": 196.3, "PBE0-D3(BJ)": 201.1, "r²SCAN-D4": 213.9, "ωB97M(2)": 216.9, "CCSD(T)": 222.9}, {"member": "Ti(nPr)(NMe2)3 (Z = NMe2, dimethylamido)", "note": "It's within the check.", "ωB97M-V": 247.7, "PBE0-D3(BJ)": 243.9, "r²SCAN-D4": 246.8, "ωB97M(2)": 265.6, "CCSD(T)": 271.7}, {"member": "Ti(nPr)(OMe)3 (Z = OMe, methoxo)", "note": "It's within the check.", "ωB97M-V": 214.5, "PBE0-D3(BJ)": 214.8, "r²SCAN-D4": 223.1, "ωB97M(2)": 227.9, "CCSD(T)": 233.0}], "agreement": {"margin": 4.0, "all methods": {"on_each_member's_sign": {"agree": 4, "disagree": 0}, "on_each_pair's_order": {"agree": 5, "disagree": 0, "too_close_to_tell": 1}}, "PBE0-D3(BJ) against ωB97M-V": {"on_each_member's_sign": {"agree": 4, "disagree": 0}, "on_each_pair's_order": {"agree": 5, "disagree": 0, "too_close_to_tell": 1}, "mean_difference": -0.025, "mean_absolute_difference_as_percent_of_the_mean_size": 1.1, "mean_absolute_difference_in_changes_between_members_as_percent_of_their_mean_size": 14.9}, "r²SCAN-D4 against ωB97M-V": {"on_each_member's_sign": {"agree": 4, "disagree": 0}, "on_each_pair's_order": {"agree": 5, "disagree": 0, "too_close_to_tell": 1}, "mean_difference": 7.48, "mean_absolute_difference_as_percent_of_the_mean_size": 3.5, "mean_absolute_difference_in_changes_between_members_as_percent_of_their_mean_size": 32.3}, "ωB97M(2) against ωB97M-V": {"on_each_member's_sign": {"agree": 4, "disagree": 0}, "on_each_pair's_order": {"agree": 5, "disagree": 0, "too_close_to_tell": 1}, "mean_difference": 15.7, "mean_absolute_difference_as_percent_of_the_mean_size": 7.0, "mean_absolute_difference_in_changes_between_members_as_percent_of_their_mean_size": 18.1}, "CCSD(T) against ωB97M-V": {"on_each_member's_sign": {"agree": 4, "disagree": 0}, "on_each_pair's_order": {"agree": 5, "disagree": 0, "too_close_to_tell": 1}, "mean_difference": 21.6, "mean_absolute_difference_as_percent_of_the_mean_size": 9.6, "mean_absolute_difference_in_changes_between_members_as_percent_of_their_mean_size": 18.0}}}, {"quantity": "the length of the bond that breaks, in Å", "methods_and_checks": ["Relaxed in PBE0-D3(BJ), in the DFT code. On 33 measured gas-phase bond lengths, PBE0-D3(BJ) is off by a mean of 0.009 Å (0.5%), and passes the marks that were set beforehand."], "members": [{"member": "Ti(nPr)4 (Z = nPr, propyl)", "PBE0-D3(BJ)": 2.075}, {"member": "Ti(nPr)Cl3 (Z = Cl)", "PBE0-D3(BJ)": 2.019}, {"member": "Ti(nPr)(NMe2)3 (Z = NMe2, dimethylamido)", "PBE0-D3(BJ)": 2.118}, {"member": "Ti(nPr)(OMe)3 (Z = OMe, methoxo)", "PBE0-D3(BJ)": 2.081}]}]}